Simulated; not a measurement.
{"formula": "TlAlSiO4", "space_group": "Pnma", "property": "point defect", "of": {"defect": "interstitial Si"}, "method": {"name": "r²SCAN supercell at one k-point, searched from several starting structures in PBEsol, corrected for its size, and set against HSE06's band edges", "program": "VASP 6.6.1, with our DFT code for the band edges and the permittivity, and pydefect 0.10.1 for the correction"}, "notes": ["Charges from +4 to 0 were calculated, in a supercell of 56 atoms whose images lie 9.8 Å apart. There, at one mean-value k-point, away from Γ, VASP relaxed 18 defect structures with PBEsol, and then, with r²SCAN, the best at each charge that the defect held. A relaxation stops, often at its first step in the second functional, once it is predicted to gain under 4 meV more in the first or 8 meV in the second, and that gain is counted. One that runs out of steps may have up to 50 meV left. The size correction (after Kumagai and Oba) uses a static permittivity of 10 to 23 by axis.", "The band edges are HSE06's, by our DFT code, 4.8 eV apart. Aligned by the mean electrostatic potential, HSE06's valence-band top lies 0.66 eV below r²SCAN's, and its conduction-band bottom 0.21 eV above r²SCAN's, whose gap is 3.95 eV with the supercell's settings. These values leave out spin–orbit coupling, which narrows the ground state's gap by 0.22 eV. Unless it is said below, a deep level stays put while those edges move, so its depth changes by that edge's shift.", "Each charge's spin was chosen at a k-point that splits degenerate levels, and in PBEsol unless another came close there, so a higher one may be the true one. Only its likeliest places were calculated, so a lower one may have been missed. Only the nearest neighbours are listed, so longer bonds may be left out.", "The remaining notes are on the crystal's structure and ground state.", "The gap in r²SCAN is typically 20 to 30% too narrow, by our tests.", "With spin–orbit coupling a gap in r²SCAN is usually too narrow, so it needn't be nearer the real one than the gap without."], "caution": "Some of these results are doubtful; see the notes after them.", "values": {"stable_charges": null, "transition_levels": null, "formation_energy_with_fermi_level_at_valence_band_top_eV": null, "formation_energy_with_fermi_level_in_mid_gap_eV": null}, "structure": {"cell": {"a": 8.198, "b": 5.408, "c": 9.51}, "sites": [["Tl", "4c", 0.009, 0.25, 0.1834], ["Al", "4c", 0.3079, 0.25, 0.9124], ["Si", "4c", 0.2087, 0.25, 0.5731], ["O", "4c", 0.0148, 0.25, 0.562], ["O", "4c", 0.269, 0.25, 0.734], ["O", "8d", 0.2146, 0.5075, 0.9932]], "relaxed_in": "r²SCAN", "starting_structure": "a measured one from the Crystallography Open Database"}, "ground_state": {"method": "r²SCAN", "program": "our DFT code", "energy_above_hull_meV_per_atom": 0, "magnetic_order": "none"}, "notes_on_the_results": {"notes": ["The defect's levels aren't settled, since at a charge of +4, +3 and +2 the whole cell rearranged. Started from the same rearrangement, the perfect supercell gains nothing that matters in PBEsol, so the rearrangement is the defect's own, and reaches too far for this cell.", "The study goes on without counting those runs of the defect, so none of the numbers below is settled. That leaves no calculated state at a charge of +4 and +3, though one there may be stable. It may lie far lower, so any formation energy below may be far too high, and any charge beyond those that were calculated is a guess. As the Fermi level rises through the gap, the defect's charge goes from +2 to +1, then 0. (+2/+1) lies 3.11 eV above the valence-band top and 1.72 eV below the conduction-band bottom. (+1/0) lies 3.89 eV above the valence-band top and 0.93 eV below the conduction-band bottom.", "At a charge of +2, it has 2 O at 1.73 Å, and one Tl atom has moved 1.2 Å away from it. At a charge of +1, with one unpaired electron and 67% of the atoms' spin on one Si and two Tl, it has 2 O at 1.79 Å, and one Tl atom has moved 1.2 Å away from it. At a charge of 0, it has 2 O at 1.87 Å, and one Tl atom has moved 1.2 Å away from it.", "Formation energy, not settled: 4.24 eV with the Fermi level in mid-gap (−0.58 eV at the valence-band top and 6.42 eV at the conduction-band bottom), under the conditions of growth that favour the defect most, with a chemical potential, counted from the element at 0 K, of −2.90 eV for Si, in equilibrium with elemental Tl, solid Al₂O₃ from the Materials Project and solid TlAlSi₃O₈ from the Materials Project. Under the conditions that favour it least, it costs 4.54 eV more. Where the energy is below zero, the defect would form until it had moved the Fermi level.", "At a charge of +1 the defect can capture a hole from the valence-band top, which frees 3.11 eV. Its luminescence isn't settled, since its levels aren't, so these numbers are only for information. The atoms then move, by 5.1 amu^½ Å in mass-weighted distance, and give 0.72 eV to phonons, so the emission peaks at 2.39 eV. Of that relaxation, 0.42 eV is the correction for the cell's size, mostly for the ions' polarisation beyond it. The motion and its forces are only those within the cell. By the forces that set off that motion, the phonons' mean energy is 59 meV, and so the Huang–Rhys factor is 12. That makes the band 0.49 eV wide at half its height in the cold, and 0.54 eV at 300 K. The two states' parabolas cross 2.0 eV up, which is the classical barrier to capture without light. Any error in HSE06's gap passes into these energies.", "At a charge of +4, +3, +2 and 0 at least one starting structure didn't settle, or rearranged the whole cell, and is left out. No run was made at a negative charge, since the search stops where PBEsol shows no level of the defect's own for more electrons, so such a state isn't ruled out.", "These further numbers aren't settled. States at a charge of +4, +3 and +2 aren't counted, since the whole cell rearranged. If they are counted, then by r²SCAN's own states, at +4, +3, +2, +1 and 0, (+4/+2) lies 1.65 eV above the valence-band top, (+2/+1) lies 1.56 eV below the conduction-band bottom and the uncounted state at a charge of +3 misses being stable by 0.66 eV. The formation energy in mid-gap is then 4.09 eV, under the conditions of growth that favour the defect most.", "The remaining notes are on the crystal's structure and ground state.", "The crystal's relaxation began in space group P2_1/c with 28 atoms in the primitive cell, and ended within 0.03 Å of the higher symmetry of space group Pnma.", "Learned potentials relaxed some other structures of this formula and put them higher, and DFT didn't calculate them, so one may still be lower."], "on_the_method": {"known_error": "This sort of defect wasn't checked systematically, but donors' levels deeper than 0.1 eV were 0.4 eV from measured ones on average, and anion vacancies' 0.6 eV; formation energies were 0.5 eV off for Schottky and Frenkel pairs, nearly all in halides, and a like calculation of neutral oxygen vacancies was 0.8 eV off."}}, "run_times": {"this_property": ["Our DFT code, r²SCAN single point (28 atoms, 24 k-points): 19 s on 4 vCPUs (Intel Xeon).", "Our DFT code, r²SCAN single point (28 atoms, 90 k-points): 19 s on 16 vCPUs (Intel Xeon).", "Our DFT code, HSE06 single point (28 atoms, 18 k-points): 2.0 min on 16 vCPUs (Intel Xeon).", "Our DFT code, r²SCAN single point with band energies (28 atoms, 54 k-points, bands at 4 k-points): 13 s on 16 vCPUs (Intel Xeon).", "Our DFT code, r²SCAN DFPT Γ-point phonons, permittivity and Born charges with their ground state (28 atoms, 24 k-points, further k-points of its own for the field's response): 62 s on 16 vCPUs (AMD EPYC).", "pydefect, finite-size charge corrections, 20 runs: 2 to 3 s each on 4 vCPUs, summing to 42 s.", "Its runs, timed or not, include those on the perfect crystal, and any on an element, but not those behind its hull of competing phases."]}}